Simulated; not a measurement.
{"step": "Al(CH3)2Cl* → Al(CH3)Cl* + CH3*", "face": "Ni(111)", "about": "Part of a network of reactions for the thermal atomic layer deposition of Ni on itself. The slab was cut from the crystal at rev-vdW-DF2's lattice (a = 3.497 Å), and is 6.1 Å thick, with its lowest 50% of atoms held. It's a magnet in rev-vdW-DF2, with up to 0.7 μB on an atom, and the learned potentials that proposed its structures take no spin. In rev-vdW-DF2's tests of this slab with Cl, CO and an adatom, a finer k-mesh than the energies' moved an energy of adsorption by up to 0.01 eV (0.8%), a wider cell (where the site was the same) by 0.007 eV (0.4%), and more held layers by 0.01 eV (0.6%), where the percentages are of those energies' mean size. r²SCAN+rVV10 makes the clean slab a stronger magnet than rev-vdW-DF2 does (0.81 μB an atom against 0.65), and can stand apart on it: counted from CH₄ and H₂, it puts a C atom 0.48 eV higher, against at most 0.13 on the pure metals without spin.", "method": "Plane-wave PAW DFT in our DFT code. rev-vdW-DF2 made the structures and vibrations, from starts that learned potentials proposed, and r²SCAN+rVV10, optB88-vdW and RPBE are single points on those structures. optB88-vdW is close kin to rev-vdW-DF2, so their agreement shows little, and RPBE has no dispersion, so it binds large fragments too weakly. A star marks what is adsorbed. Each fragment is alone in its cell on a clean face, where a film that grows is crowded and rough. Energies are electronic, with no zero-point energy unless they say so. The slab is Ni64, with its lowest 32 atoms held, in a cell of 0.85 nm² by 22.5 Å, with a dipole correction. Its k-mesh is 2×2 shifted for structures and 3×3 shifted for energies, which are extrapolated from a Gaussian smearing of 0.2 eV. Each energy had a search for lower electronic states. rev-vdW-DF2's also tested for a magnet, and the other methods have spin only where it found one. Wavenumbers are with the slab held still, so by the reduced mass the stretch of a bond to one of its atoms is too low, by up to about half where that atom is much the lighter. Reactants and products are each at their lowest found, and apart, from runs that aren't among those timed here. For a metal complex that any cycle doses, a whole silane, H2, O2, O3 and N2O, that is only among the forms in which it lands from the gas. Free molecules and solids were relaxed in rev-vdW-DF2 too, in cells and meshes of their own, and each method has one cutoff for them and the slab. Atoms count as bonded within 1.22 times the sum of their covalent radii plus 0.1 Å, and hollows of different stacking aren't told apart.", "search": "The learned potential PET-MAD began 18 scans and 40 guesses with the bonds half made, and refined the lowest, which it also tried at 24 other places. Another learned potential climbed from 32 copies of the lowest tops. DFT tried 3 of the lowest paths, and a lower one may exist. Moves between sites and conformers are taken to be faster than the step. One calculator jumped between all these structures, which is the likely cause of any warning on its trajectory's energy.", "known_errors": ["Against 15 barriers of small molecules on Ru, Rh, Ir and NiAl, derived from measurements (three are those of functionals that match molecular beams, one of them RPBE), the mean absolute error was 0.41 eV (46% of the mean size) in rev-vdW-DF2, 0.50 (55%) in r²SCAN+rVV10, 0.35 (39%) in optB88-vdW and 0.16 (18%) in RPBE. On average rev-vdW-DF2 put the 7 from the gas 0.56 eV (77%) too low, the 5 splittings on the surface 0.29 eV (31%) too low and the 3 recombinations 0.28 eV (22%) too high. In rev-vdW-DF2, 29 differences between them of over 0.2 eV (0.87 on average) were 58% off, and 86% had the right sign. So rev-vdW-DF2 missed our pass mark (0.2 eV and 25%, with differences under 50% off and 85% right in sign). RPBE met it. Trends between faces are barely tested. No measured case had a halogen, a precursor or a large ligand, or was on Mo or a silicide.", "In all 26 whole reactions that were checked against tabulated enthalpies (of metal halides, carbonyls and RuO₄), all four methods put the way from the gaseous precursor to the film too far uphill, by a mean 1.6 to 1.9 eV a molecule (47% to 57% of the mean size). Their spread doesn't show this error, and how it's shared among the steps is unknown.", "A random 162 steps were searched again on PET-MAD alone, about three times as hard and from another seed. In rev-vdW-DF2 its top was over 0.1 eV lower (about 14% of a typical barrier) in 24, and that much higher in 11. Only 10 of the lower ones were converged saddles that lead to the products, and those were at most 0.5 eV lower.", "As a test of the program alone, VASP made r²SCAN+rVV10 single points on the same structures for 1099 steps of smaller fragments without spin. Its barriers differed from our DFT code's by a mean 0.004 eV (0.6% of their mean size), and by at most 0.03."], "outcome": "The top is a saddle that was converged on DFT's forces, with a negative curvature along its mode. DFT relaxations from its two sides gave the structures before and after it. Those could stop at 0.05 eV/Å, so either may be a shelf and no true minimum. The Al–C distance is already 2.82 Å in the minimum before this saddle, which is past what counts as a bond. DFT also followed that first stretch, and its top lies 0.00 eV lower in rev-vdW-DF2, though that is no converged saddle.", "top_above_the_reactants_eV": {"rev-vdW-DF2": -0.03, "r²SCAN+rVV10": -0.03, "optB88-vdW": 0.0, "RPBE": 0.0, "range": "0.03 eV, of values near zero (0.03 eV without RPBE)"}, "top_above_the_free_molecule_eV": {"rev-vdW-DF2": -1.56, "r²SCAN+rVV10": -1.88, "optB88-vdW": -1.47, "RPBE": -0.17, "range": "1.71 eV, 135% of their mean size (0.41 eV without RPBE)", "signs": "agree"}, "reaction_energy_eV": {"rev-vdW-DF2": -0.46, "r²SCAN+rVV10": -0.39, "optB88-vdW": -0.44, "RPBE": -0.5, "range": "0.11 eV, 25% of their mean size (0.07 eV without RPBE)", "signs": "agree"}, "rates": {"about": "By transition-state theory, at kT/h over the highest in free energy of the top and the two sides, with no tunnelling, diffusion or count of equivalent paths. Where two fragments meet, a constant is per site, and is to be multiplied by both coverages. The adsorbate's atoms vibrate harmonically on a rigid slab, with imaginary modes and those under 50 cm⁻¹ raised to that, which understates the entropy of what is loosely bound.", "°C": [200, 300, 400], "forward": {"rev-vdW-DF2_zero_point_change_to_the_top_eV": -0.01, "rev-vdW-DF2_prefactor_over_the_top_at_300_°C_per_s": "1.4e+12", "log10_rate_constant_per_s": {"rev-vdW-DF2": [12.5, 12.5, 12.4], "r²SCAN+rVV10": [12.6, 12.5, 12.4], "optB88-vdW": [12.3, 12.2, 12.2], "RPBE": [12.3, 12.2, 12.2], "range": [0.3, 0.3, 0.2], "range_without_RPBE": [0.3, 0.3, 0.2]}}, "backward": {"rev-vdW-DF2_zero_point_change_to_the_top_eV": 0.02, "rev-vdW-DF2_prefactor_over_the_top_at_300_°C_per_s": "2.9e+12", "log10_rate_constant_per_s": {"rev-vdW-DF2": [7.7, 8.5, 9.1], "r²SCAN+rVV10": [8.5, 9.2, 9.7], "optB88-vdW": [7.6, 8.5, 9.1], "RPBE": [6.9, 7.9, 8.6], "range": [1.6, 1.3, 1.1], "range_without_RPBE": [0.9, 0.7, 0.6]}}, "from_the_gas": {"about": "Of an ideal gas that is trapped at every collision, and then either leaves or takes this step, on 15 sites a nm².", "collisions_per_site_and_s_at_10_Pa": [8400.0, 7600.0, 7000.0], "log10_chance_per_collision": {"rev-vdW-DF2": [0.0, 0.0, 0.0], "r²SCAN+rVV10": [0.0, 0.0, 0.0], "optB88-vdW": [0.0, 0.0, 0.0], "RPBE": [-3.8, -4.0, -4.1], "range": [3.8, 4.0, 4.1], "range_without_RPBE": [0.0, 0.0, 0.0]}}}, "in_rev-vdW-DF2": {"apart": {"Al(CH3)2Cl*": "Al to 3 Ni; C to 1 Ni; Cl to 3 Ni", "Al(CH3)Cl*": "Al to 4 Ni; Cl to 1 Ni", "CH3*": "C to 3 Ni"}, "along_the_path": {"before": {"eV_against_the_top_on_the_structures_mesh": -0.09, "parting_Al1–C2_Å": 2.82, "bonded": "Al to 3 Ni; C to 2 Ni; H to 1 Ni; Cl to 1 Ni"}, "top": {"eV_against_the_top_on_the_structures_mesh": 0.0, "parting_Al1–C2_Å": 2.87, "bonded": "Al to 3 Ni; C to 2 Ni; H to 1 Ni; Cl to 2 Ni"}, "after": {"eV_against_the_top_on_the_structures_mesh": -0.01, "parting_Al1–C2_Å": 2.91, "bonded": "Al to 3 Ni; C to 2 Ni; H to 1 Ni; Cl to 2 Ni"}}, "at_the_top": {"bonds_to_the_slab_Å": {"Al1–Ni(s)": [2.32, 2.42, 2.46], "C2–Ni(s)": [2.04, 2.13], "H5–Ni(s)": [1.78], "Cl10–Ni(s)": [2.35, 2.53]}, "own_bonds_Å": {"C2–H5": 1.15, "Al1–C6": 1.95, "Al1–Cl10": 2.5}, "bader_charge_e": 0.36, "bader_charges_e": {"Al1": 1.95, "C2": -0.35, "C6": -0.72, "Cl10": -0.63}, "work_function_eV": {"clean": 5.33, "with_it": 4.71}, "d_band_centre_of_the_bonded_atoms_when_clean_eV": -1.46, "moment_of_the_cell_μB": {"clean": 41.45, "with_it": 40.37}, "largest_move_of_a_slab_atom_Å": 0.19, "wavenumbers_cm-1": "38i 46 73 86 111 118 124 131 213 215 258 300 381 619 632 649 664 702 1167 1262 1278 1393 1399 1413 2434 2902 2941 2964 3018 3025", "structure_Å": "Al1 0.00 0.00 1.94; C2 -0.76 -2.77 1.82; H3 -1.47 -2.17 2.42; H4 0.16 -2.95 2.40; H5 -1.26 -3.80 1.85; C6 0.52 -0.01 3.82; H7 0.48 1.01 4.23; H8 1.55 -0.39 3.93; H9 -0.15 -0.64 4.43; Cl10 -2.44 0.52 2.13; Ni(s) 1.12 0.47 -0.03; Ni(s) -1.39 0.49 0.03; Ni(s) -0.15 -1.72 0.18; Ni(s) -1.37 -3.82 0.07; Ni(s) -3.87 0.47 0.05"}}, "notes": ["In r²SCAN+rVV10 the top lies below the reactants or the products, so the barrier is only the rise to the higher of those."], "doubts": ["Some of these results are doubtful; see the notes after them."], "notes_on_the_results": {"doubts": ["Al(CH3)2Cl* has a pose 0.14 eV lower in rev-vdW-DF2 that counts as broken, though its Al–C distance is only 2.81 Å, so its energy depends on where a bond is taken to end.", "On PET-MAD the molecule broke as it landed in 107 of 112 tries, so it probably also has a faster way to split than this one."]}, "run_times": ["a search for a fragment's poses with the learned potential PET-MAD (74 atoms): 1,285 s on 16 vCPUs (AMD EPYC).", "a search for a step's saddles with the learned potential PET-MAD (74 atoms): 1,149 s on 16 vCPUs (Intel Xeon).", "rev-vdW-DF2 search for a saddle and its ends in our DFT code, with the learned potential PET-MAD choosing the steps, 4 runs (74 atoms): 552 to 3,541 s each on 16 vCPUs (AMD EPYC, Intel Xeon).", "rev-vdW-DF2 relaxation of a slab in our DFT code (64 atoms): 78 s on 16 vCPUs (AMD EPYC).", "rev-vdW-DF2 single point on a slab in our DFT code, with a search for lower electronic states, 3 runs (64 to 74 atoms): 145 to 577 s each on 16 vCPUs (AMD EPYC, Intel Xeon).", "r²SCAN+rVV10 single point on a slab in our DFT code, with a search for lower electronic states, 2 runs (64 to 74 atoms): 550 to 833 s each on 16 vCPUs (AMD EPYC, Intel Xeon).", "optB88-vdW single point on a slab in our DFT code, with a search for lower electronic states, 2 runs (64 to 74 atoms): 158 to 240 s each on 16 vCPUs (AMD EPYC, Intel Xeon).", "RPBE single point on a slab in our DFT code, with a search for lower electronic states, 2 runs (64 to 74 atoms): 215 to 316 s each on 16 vCPUs (Intel Xeon).", "searches for saddles and their ends with a learned potential, and not DFT (74 atoms): 23 s on one shared H100.", "rev-vdW-DF2 force constants of an adsorbate by finite differences in our DFT code, 2 runs (74 atoms): 754 to 1,120 s each on 16 vCPUs (AMD EPYC, Intel Xeon)."]}